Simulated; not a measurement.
{"formula": "Cs4CrS4", "space_group": "P4_2/nmc", "property": "altermagnetism and spin splitting", "method": {"name": "r²SCAN+rVV10", "program": "dft", "known_error": "Its classing of a given order agreed with a second analysis for all 137 antiferromagnets in our tests, so it is as sure as the calculated order and structure."}, "notes": ["These values belong to the calculated collinear order, which may well not be the real one, and another order would have others.", "The remaining notes are on the crystal's structure and ground state.", "Without a U, the gap in r²SCAN+rVV10 of a compound with moments on an open d shell can be several times too narrow.", "r²SCAN+rVV10 can choose the wrong magnetic order, or give one to a crystal that really has none."], "caution": "The crystal's structure or ground state is in some doubt; see the notes after the results.", "values": {"is_altermagnet": false, "largest_spin_moment_within_a_sphere_μB": 1.82}, "structure": {"origin_choice": 2, "cell": {"a": 9.44, "c": 7.169}, "sites": [["Cs", "8g", 0.25, 0.0335, 0.6062], ["Cr", "2a", 0.75, 0.25, 0.75], ["S", "8g", 0.25, 0.5566, 0.08]], "relaxed_in": "r²SCAN+rVV10", "starting_structure": "a calculated one from the Alexandria database"}, "ground_state": {"method": "r²SCAN+rVV10", "program": "dft", "energy_above_hull_meV_per_atom": 0, "magnetic_order": "antiferromagnetic", "kind_of_order_is_decided_in_this_method": false}, "notes_on_the_results": {"notes": ["In the calculated order, spins are parallel out to 7.17 Å, and opposed in all of the Cr–Cr pairs at 7.58 Å and in none at 9.44 Å. The real crystal's pattern can be another.", "It isn't an altermagnet, since an inversion takes one spin's atoms to the other's, which makes the two spins' bands the same at every k-point. None of the orders that were searched is one.", "The remaining notes are on the crystal's structure and ground state.", "The magnetic order is undecided, since the lowest states are too close to rank with confidence. The spins lie 7.2 Å or more apart and hardly couple, so they would be paramagnetic at all but the lowest temperatures.", "The gap depends on the order: in r²SCAN+rVV10 and on the same k-points, another state, with a net moment of 2.0 μB per formula unit, has a gap that is 0.12 eV narrower."]}}